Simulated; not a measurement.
{"formula": "Cs2MgFe(CN)6", "space_group": "Fm-3m", "property": "shifts of the vibrations at Γ with pressure", "method": {"name": "harmonic modes at Γ, from force constants by perturbation theory in r²SCAN, in cells with 2% less and more volume, with the shape and atoms relaxed", "program": "The DFT code, with our own scripts for the modes and their slopes", "known_error": "In our tests on 14 insulators without moments, half of 62 measured slopes, all under 10 cm⁻¹ per GPa, were met within 0.4, and nine in ten within 1.1."}, "notes": ["A Grüneisen parameter is −d ln ν/d ln V, and a slope is that times the frequency over the bulk modulus, both at zero pressure and 0 K.", "Under 50 cm⁻¹ neither a Grüneisen parameter nor a slope counts as a value, since a small error in the forces can change them much.", "In our tests, two codes' Grüneisen parameters differed by up to 0.15 for lines above 170 cm⁻¹, and mostly by up to 0.4 for those from 90 to 150, and none under 90 was compared. For a line near 90 cm⁻¹ that pressure softens fast, they were −5.9 and −4.4.", "Polar modes are taken at their transverse frequencies.", "The remaining notes are on the crystal's structure and ground state.", "The gap in r²SCAN is typically 20 to 30% too narrow, by our tests."], "values": {"highest_mode_slope_cm-1_per_GPa": 12.1, "highest_mode_gruneisen_parameter": 0.3, "least_gruneisen_parameter_of_modes_from_50_cm-1": -0.62, "modes": [{"frequency_cm-1": 40, "symmetry": "T2g", "allowed_in": "Raman", "gruneisen_parameter": null, "slope_cm-1_per_GPa": null, "kinetic_energy_and_motion": "Cs 100%"}, {"frequency_cm-1": 45, "symmetry": "T1g", "allowed_in": "neither Raman nor infrared", "gruneisen_parameter": null, "slope_cm-1_per_GPa": null, "kinetic_energy_and_motion": "N 75%, C 25%; shifts CN groups"}, {"frequency_cm-1": 48, "symmetry": "T1u", "allowed_in": "infrared", "gruneisen_parameter": null, "slope_cm-1_per_GPa": null, "kinetic_energy_and_motion": "Cs 47%, N 20%, C 15%"}, {"frequency_cm-1": 162, "symmetry": "T2u", "allowed_in": "neither Raman nor infrared", "gruneisen_parameter": -0.3, "slope_cm-1_per_GPa": -0.9, "kinetic_energy_and_motion": "N 86%; shifts CN groups"}, {"frequency_cm-1": 233, "symmetry": "T1u", "allowed_in": "infrared", "gruneisen_parameter": 0.42, "slope_cm-1_per_GPa": 1.8, "kinetic_energy_and_motion": "N 69%, Fe 24%"}, {"frequency_cm-1": 234, "symmetry": "T2g", "allowed_in": "Raman", "gruneisen_parameter": 0.54, "slope_cm-1_per_GPa": 2.3, "kinetic_energy_and_motion": "N 88%; shifts CN groups"}, {"frequency_cm-1": 302, "symmetry": "T1u", "allowed_in": "infrared", "gruneisen_parameter": 1.85, "slope_cm-1_per_GPa": 10.2, "kinetic_energy_and_motion": "Mg 75%"}, {"frequency_cm-1": 368, "symmetry": "T1g", "allowed_in": "neither Raman nor infrared", "gruneisen_parameter": -0.62, "slope_cm-1_per_GPa": -4.2, "kinetic_energy_and_motion": "C 75%, N 25%; turns CN groups"}, {"frequency_cm-1": 471, "symmetry": "Eg", "allowed_in": "Raman", "gruneisen_parameter": 1.79, "slope_cm-1_per_GPa": 15.4, "kinetic_energy_and_motion": "N 55%, C 45%; shifts CN groups"}, {"frequency_cm-1": 494, "symmetry": "A1g", "allowed_in": "Raman", "gruneisen_parameter": 1.75, "slope_cm-1_per_GPa": 15.8, "kinetic_energy_and_motion": "N 55%, C 45%; shifts CN groups"}, {"frequency_cm-1": 498, "symmetry": "T1u", "allowed_in": "infrared", "gruneisen_parameter": 1.7, "slope_cm-1_per_GPa": 15.4, "kinetic_energy_and_motion": "C 47%, N 33%; shifts CN groups"}, {"frequency_cm-1": 508, "symmetry": "T2u", "allowed_in": "neither Raman nor infrared", "gruneisen_parameter": -0.08, "slope_cm-1_per_GPa": -0.7, "kinetic_energy_and_motion": "C 86%; turns CN groups"}, {"frequency_cm-1": 544, "symmetry": "T2g", "allowed_in": "Raman", "gruneisen_parameter": 0.08, "slope_cm-1_per_GPa": 0.8, "kinetic_energy_and_motion": "C 88%; turns CN groups"}, {"frequency_cm-1": 629, "symmetry": "T1u", "allowed_in": "infrared", "gruneisen_parameter": 0.56, "slope_cm-1_per_GPa": 6.5, "kinetic_energy_and_motion": "C 53%, Fe 37%"}, {"frequency_cm-1": 2128, "symmetry": "T1u", "allowed_in": "infrared", "gruneisen_parameter": 0.28, "slope_cm-1_per_GPa": 10.7, "kinetic_energy_and_motion": "C 54%, N 46%; stretches C–N"}, {"frequency_cm-1": 2139, "symmetry": "Eg", "allowed_in": "Raman", "gruneisen_parameter": 0.28, "slope_cm-1_per_GPa": 11.0, "kinetic_energy_and_motion": "C 55%, N 45%; stretches C–N"}, {"frequency_cm-1": 2199, "symmetry": "A1g", "allowed_in": "Raman", "gruneisen_parameter": 0.3, "slope_cm-1_per_GPa": 12.1, "kinetic_energy_and_motion": "C 55%, N 45%; stretches C–N"}], "bulk_modulus_GPa": 55}, "structure": {"cell": {"a": 10.385}, "sites": [["Cs", "8c", 0.25, 0.25, 0.25], ["Mg", "4a", 0, 0, 0], ["Fe", "4b", 0.5, 0.5, 0.5], ["C", "24e", 0.3192, 0, 0], ["N", "24e", 0.2068, 0, 0]], "relaxed_in": "r²SCAN", "starting_structure": "a calculated one from the Materials Project"}, "ground_state": {"method": "r²SCAN", "program": "dft", "energy_above_hull_meV_per_atom": 0, "magnetic_order": "none"}, "notes_on_the_results": {"notes": ["A separate calculation of its harmonic spectrum, by frozen waves, found no imaginary mode at its own wavevectors."]}, "run_times": {"this_property": ["r²SCAN relaxation in a fixed cell, 3 runs (16 atoms, 5×5×5 k-mesh): from 6 s (3 steps) to 9 s (4 steps) on 16 vCPUs (AMD EPYC), summing to 23 s.", "r²SCAN DFPT Γ-point phonons with their ground state, 3 runs (16 atoms, 3×3×3 k-mesh): 9 to 19 s each on 16 vCPUs, summing to 47 s.", "Together these used 19 vCPU-minutes."]}}